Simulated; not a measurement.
{"formula": "CuAgAl2", "space_group": "Cmcm", "property": "optical response and colour of a metal", "method": {"name": "r²SCAN", "program": "dft", "known_error": "In our tests on 21 metals, its reflectance near 633 nm missed the measured one by 4 percentage points in the median, but by 19 to 28 in copper, TiN and AuAl₂, and in an earlier test by 38 in VN."}, "notes": ["The spectrum is that of independent particles, without local fields or spin–orbit coupling. The free electrons' damping isn't calculated, but taken as 0.1 eV. The transitions between bands are smeared by 0.1 eV, and their lifetimes, which would smooth peaks and dips, are left out.", "A reflectance is a flat surface's at normal incidence, and the colour is that of its mirror reflection in daylight. They and ε are means over polarisations. The film is free-standing and has that mean ε, and the sunlight is AM1.5G. The sphere is far smaller than the wavelength, and a value for a range is a mean over photon energy.", "r²SCAN puts the filled d bands of Cu and Ag too high, so any transitions from them begin too low, in a true metal by some tenths of an eV.", "The lowest plasmon is taken as the first energy at which ε₁ rises through zero with an ε₂ under 2, or under 5 if that zero is sharp. The strongest peak of energy loss can lie far higher. Over 8 eV ε₁ often grazes zero, so the plasmon can be many eV wide, and another zero could have counted. Its energy hasn't been tested against measurement."], "structure": {"cell": {"a": 2.832, "b": 19.863, "c": 4.23}, "sites": [["Cu", "4c", 0, 0.0442, 0.25], ["Ag", "4c", 0, 0.7936, 0.25], ["Al", "4c", 0, 0.4366, 0.25], ["Al", "4c", 0, 0.6529, 0.25]], "relaxed_in": "r²SCAN", "starting_structure": "a calculated one from the Alexandria database"}, "values": {"unscreened_plasma_energy_of_free_electrons_eV": 5.46, "least_unscreened_plasma_energy_over_polarisations_eV": 4.99, "polarisation_of_plasmon_and_onset": "along c", "lowest_plasmon_eV": 14.82, "interband_onset_eV": null, "reflectance_percent": {"450 nm": 76, "550 nm": 74, "633 nm": 72, "650 nm": 71}, "permittivity_at_633_nm": {"ε1": -16, "ε2": 44}, "interband_ε2": {"0.5 eV": 50, "0.75 eV": 39, "1 eV": 53, "1.25 eV": 59, "1.5 eV": 54, "2 eV": 43, "3 eV": 13, "5 eV": 3.5}, "plasmonic_quality_−ε1/ε2_at_633_nm": 0.36, "colour_CIELAB": {"L*": 89, "a*": -1, "b*": -1, "C*": 2}, "sunlight_absorbed_by_an_opaque_piece_percent": 28, "daylight_through_a_10_nm_film_percent": 10, "width_of_hyperbolic_range_eV": 0.0, "absorption_of_a_small_sphere_in_water_um2_per_um3": {"400 to 700 nm": 7.6, "700 to 1350 nm": 2.6}, "mean_interband_ε2_from_800_to_2500_nm": 50}, "ground_state": {"method": "r²SCAN", "program": "dft", "energy_above_hull_meV_per_atom": 91, "magnetic_order": "none"}, "notes_on_the_results": {"notes": ["The free electrons' plasma energy is 5.46 eV (5.4 along a, 5.0 along b and 5.9 along c). The plasmon is given for light polarised along c, where the crystal conducts best. That polarisation's ε₁ first rises through zero at 0.88 eV, but with an ε₂ of 40 that is too damped to count as a plasmon. The lowest zero that is sharp, or has little loss, is the plasmon at 14.82 eV.", "Up to 8 eV, the mean ε₂ of the transitions between bands has a local peak of 59 at 1.2 eV. For light polarised along c, the ε₂ of the transitions between bands is already over 1 at 0.3 eV, the lowest energy that is looked at, so no onset is given. A clear window, in which it stays under 1 just above the plasmon, is looked for only where the plasmon lies under 5 eV.", "At 633 nm, depending on the polarisation, it reflects 69% along a, 74% along b and 72% along c, a contrast of 4 points by the unrounded values.", "The absorption of a small sphere of it in water has no strong, clear peak between 0.5 and 5 eV, but rises to 152 μm² per μm³ by 5 eV. The sphere's plasmon needs ε₁ near −3.5 and a small ε₂.", "From 0.66 eV to 0.93 eV, ε₁ is negative for one polarisation and positive for another, and that is the widest of several such stretches. But to count as hyperbolic it has to be larger in size than ε₂ in both, and no such range is 0.05 eV wide. Within that stretch it comes nearest at 0.82 eV, where ε is −14 + 44i along a, 18 + 57i along b and −6.2 + 37i along c."]}, "run_times": {"this_property": ["r²SCAN single point with independent-particle optics (8 atoms, 450 k-points, 225-point k-mesh for the optics, 83 bands, k·p interpolation between the k-points): 1.8 min on 4 vCPUs (Intel Xeon)."]}}